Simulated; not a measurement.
{"formula": "W2Ru5Ir", "space_group": "I4/mmm", "property": "relaxed structure and formation energy", "method": {"name": "r²SCAN", "program": "dft", "known_error": "On alloys and other crystals with few anions or none in our tests, it missed measured formation enthalpies by 0.05 eV per atom and volumes by 1.5% on average. Its competing phases and elements may have used any of our builds. Put on one zero, their energies agreed within 0.13 meV per atom in nine of ten, but about one magnetic run in fifty ended in another state."}, "notes": ["A learned potential took the relaxation's first steps, and DFT finished it. No distortion of lower symmetry was looked for, except any that an order of spins or orbitals brings, so the crystal may be unstable against one.", "The values with spin–orbit coupling rest on a further run, with no atom moved. All the others leave it out.", "The hull is built from a list of measured and predicted phases of these elements, in the same method. Most of those were relaxed by a learned potential and then loosely by DFT, which in a few left the potential's cell as it was.", "In our tests the cohesive energies of 22 transition metals missed by 0.4 eV per atom on average, and a compound carries its elements' errors in proportion.", "The states at the Fermi level are averaged over about 0.1 eV.", "A label such as Ru1 counts that element's sites, in the structure's order.", "The formation energy is relative to bcc W, hcp Ru and fcc Ir."], "structure": {"cell": {"a": 5.431, "c": 7.667}, "sites": [["W", "4c", 0, 0.5, 0], ["Ru", "2a", 0, 0, 0], ["Ru", "8f", 0.25, 0.25, 0.25], ["Ir", "2b", 0, 0, 0.5]], "relaxed_in": "r²SCAN", "before_relaxation": {"source": "a calculated one from the Alexandria database", "space_group": "I4/mmm", "cell": {"a": 5.481, "c": 7.71}, "sites": [["W", "4c", 0, 0.5, 0], ["Ru", "2a", 0, 0, 0], ["Ru", "8f", 0.25, 0.25, 0.25], ["Ir", "2b", 0, 0, 0.5]]}}, "values": {"formation_energy_eV_per_atom": -0.096, "energy_above_hull_meV_per_atom": 50, "cohesive_energy_eV_per_atom": 6.91, "band_gap_eV": 0.0, "states_at_fermi_level_per_eV_per_atom": 0.71, "unenhanced_sommerfeld_coefficient_mJ_per_K2_per_mol_of_atoms": 1.67, "density_g_per_cm3": 15.65, "volume_Å3_per_atom": 14.13, "magnetic_order": "none", "formation_energy_with_spin_orbit_eV_per_atom": -0.091, "band_gap_with_spin_orbit_eV": 0.0, "states_at_fermi_level_with_spin_orbit_per_eV_per_atom": 0.72, "dimensions_of_bonding": 3, "is_polar": false, "nearest_neighbours_Å": {"Ru–Ir": 2.71, "Ru–Ru": 2.71, "W–Ru": 2.71}, "neighbours": {"W": "10 Ru (8 at 2.71 and 2 at 2.72 Å) and 2 Ir at 2.72 Å [cuboctahedron]", "Ru1": "8 Ru at 2.71 Å and 4 W at 2.72 Å [cuboctahedron]", "Ru2": "4 W at 2.71 Å, 6 Ru (2 at 2.71 and 4 at 2.72 Å) and 2 Ir at 2.71 Å [cuboctahedron]", "Ir": "8 Ru at 2.71 Å and 4 W at 2.72 Å [cuboctahedron]"}, "shortest_distances_of_other_pairs_Å": {"W–W": 3.83}, "lowest_mixture_of_other_formulas": [{"formula": "WRu3", "space_group": "P6_3/mmc", "share_of_atoms": 0.5, "formation_energy_eV_per_atom": -0.051, "structure_is_from": "the Materials Project"}, {"formula": "WRu2Ir", "space_group": "Cmcm", "share_of_atoms": 0.5, "formation_energy_eV_per_atom": -0.241, "structure_is_by_analogy": true}], "energy_above_that_mixture_meV_per_atom": 50}, "notes_on_the_results": {"notes": ["Another structure of this formula, one from OQMD in space group Amm2, lies 50 meV per atom below the crystal. That structure has a formation energy of −0.146 eV per atom and 14.1 Å³ per atom, and is listed with 8 atoms in its primitive cell. On its own mesh of k-points, that structure's gap is zero in r²SCAN.", "No lower state came from starting with parallel or opposed spins. The first, coarse run had moments, which died in the relaxation."]}, "run_times": {"relaxation_and_ground_state": ["The learned potential PET-MAD, first guess at the structure, which DFT may not use (8 atoms): 12 s on 4 vCPUs (Intel Xeon).", "r²SCAN single point, 11 runs: from 5 s (8 atoms, 75 k-points, spin-polarised) to 48 s (16 atoms, 150 k-points, spin-polarised, light settings) on 4 vCPUs, summing to 2.8 min.", "r²SCAN single point (8 atoms, 7×7×7 k-mesh, spin-polarised, light settings): 5 s on 16 vCPUs (AMD EPYC).", "r²SCAN relaxation, 2 runs (8 atoms, 7×7×7 k-mesh, spin-polarised, 4 steps): 5 to 12 s each on 16 vCPUs (AMD EPYC).", "r²SCAN single point with band energies (8 atoms, 384 k-points, bands at 163 k-points): 20 s on 4 vCPUs (Intel Xeon).", "r²SCAN single point with density of states (8 atoms, 6×6×6 k-mesh, 12×12×12 k-mesh for the density of states): 21 s on 4 vCPUs (Intel Xeon).", "r²SCAN+SOC single point with density of states (8 atoms, 6×6×6 k-mesh, 12×12×12 k-mesh for the density of states): 11 s on 16 vCPUs (AMD EPYC).", "Together these used 24 vCPU-minutes."]}}